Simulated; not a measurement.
{"formula": "BaCuSnP", "space_group": "P4/nmm", "property": "Mössbauer parameters", "of": {"nucleus": "119Sn"}, "method": {"name": "r²SCAN+rVV10", "program": "dft", "known_error": "In our tests its isomer shifts missed 27 measured ones by 0.12 mm/s on average, and its splittings were typically a quarter off, and too large for tin(II)."}, "notes": ["The parameters are for atoms at rest. Velocities are for the γ ray of 23.87 keV. The splitting has the sign of eQVzz, for the excited level's tabulated quadrupole moment Q of −132 mb (Stone, IAEA, INDC(NDS)-0833, 2021).", "The isomer shift is against CaSnO₃ or SnO₂, from the density at the nucleus by a straight line that is fitted to the measured shifts of 27 sites. How well it ranks similar crystals hasn't been tested.", "Spin–orbit coupling is left out, which can move the gradients at and beside Sn. In our tests it moved some heavy elements' by next to nothing, and Bi's in Bi₂Se₃ by over half."], "values": {"sites": {"Sn": {"isomer_shift_mm_per_s": 2.27, "quadrupole_splitting_mm_per_s": 0.77, "Vzz_1e21_V_per_m2": -9.33, "asymmetry": 0, "Vzz_axis": "along c"}}}, "structure": {"origin_choice": 2, "cell": {"a": 4.132, "c": 11.789}, "sites": [["Ba", "2c", 0.25, 0.25, 0.2254], ["Cu", "2a", 0.75, 0.25, 0], ["Sn", "2b", 0.75, 0.25, 0.5], ["P", "2c", 0.25, 0.25, 0.8985]], "relaxed_in": "r²SCAN+rVV10", "starting_structure": "a calculated one from the Alexandria database"}, "ground_state": {"method": "r²SCAN+rVV10", "program": "dft", "energy_above_hull_meV_per_atom": 83, "magnetic_order": "none"}, "notes_on_the_results": {"notes": ["By Löwdin's projections, Sn's valence shell holds 1.44 s and 2.67 p electrons, of which the p orbital along the axis of Vzz holds 1.04 electrons, and the two across it 0.81 each on average. These counts move charge from anions to cations, so they compare only between sites with like neighbours, and to about 0.03 electron. In our tests such counts followed large changes of a gradient, but not always those of about 10%. In a few test crystals an s electron was worth about +3.6 mm/s of shift, and a p electron −0.4."]}, "run_times": {"this_property": ["r²SCAN+rVV10 single point with electric field gradients, 2 runs (8 atoms): 10 s (968 k-points) and 17 s (1,960 k-points) on 16 vCPUs (AMD EPYC).", "r²SCAN+rVV10 single point (8 atoms, 432 k-points): 20 s on 4 vCPUs (Intel Xeon).", "Together these used 8.5 vCPU-minutes."]}}